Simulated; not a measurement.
{"formula": "CdGeN2", "space_group": "I-42d", "property": "piezoelectric response", "method": {"name": "r²SCAN, from the Berry phases and stresses of strained cells, the Born charges and the vibrations at Γ, at 0 K", "program": "dft", "known_error": "In our tests of r²SCAN on three crystals like wurtzite, d₃₃ was 2 to 20% from the measured one, and a soft crystal's coefficients, or those whose electrons' and atoms' parts largely cancel, can be much further off."}, "notes": ["The coefficients are the independent ones of one domain, in Voigt's notation, with x along a and y in the plane of a and b. e is for a held strain, and d for a free crystal. Both change sign in the inverted crystal.", "The remaining notes are on the crystal's structure and ground state.", "The gap in r²SCAN is typically 20 to 30% too narrow, by our tests."], "values": {"largest_longitudinal_e_C_per_m2": 0.65, "largest_longitudinal_d_pC_per_N": 3.1, "largest_shear_d_pC_per_N": 5.5, "size_of_hydrostatic_d_pC_per_N": 0.0, "largest_longitudinal_g_mV_m_per_N": 29.2, "largest_thickness_coupling_k2_percent": 1.3, "largest_shear_thickness_coupling_k2_percent": 3.0, "largest_clamped_film_e31f_C_per_m2": 0.59, "largest_harvesting_figure_GPa": 3.5, "e_C_per_m2": {"e14": 0.59, "e36": 0.52}, "d_pC_per_N": {"d14": 5.3, "d36": 5.5}, "elastic_constants_GPa": {"C11": 249, "C12": 123, "C13": 138, "C33": 188, "C44": 110, "C66": 95.3}}, "structure": {"cell": {"a": 4.92, "c": 8.624}, "sites": [["Cd", "4a", 0, 0, 0], ["Ge", "4b", 0, 0, 0.5], ["N", "8d", 0.3186, 0.25, 0.125]], "relaxed_in": "r²SCAN", "starting_structure": "a calculated one from the Materials Project"}, "ground_state": {"method": "r²SCAN", "program": "dft", "energy_above_hull_meV_per_atom": 10, "magnetic_order": "none"}, "notes_on_the_results": {"notes": ["The longitudinal e is largest in size along (x, y, z) = (0.58, 0.58, 0.58), at +0.65 C/m². Of that, −0.92 comes from the electrons with the atoms held, and +1.57 from the atoms' shifts.", "A plate's most nearly longitudinal thickness vibration has a coupling k² of up to 1.3%, with the plate's normal along (x, y, z) = (0.58, 0.58, 0.57). Along it, the static permittivity with the cell held is 11.7, and the stiffness against stretching is 305 GPa. A shear thickness vibration's k² is up to 3.0%, with the normal along the lattice's [110]. Its motion is along (x, y, z) = (0.00, 0.00, 1.00), with an e of 0.59 C/m² in size and a stiffness at zero field of 110 GPa. The static permittivity along that normal is 11.3.", "In a film that its substrate holds in the plane, the transverse coefficient e₃₁,f, which is the charge on its faces for a stretch in the plane, is up to 0.59 C/m² in size, with the film's normal along a. With that normal, e₃₁,f is −0.59 C/m² for a stretch along (x, y, z) = (0.00, 0.71, −0.71), against +0.59 for one across that. Of the −0.59, +0.77 comes from the electrons with the atoms held, and −1.36 from the atoms' shifts, to which the vibration at 553 cm⁻¹ (81% N and 19% Ge, by kinetic energy) gives −0.84. The harvesting figure e₃₁,f²/ε is up to 3.5 GPa, with the normal along a, where the film's relative permittivity is 11.3.", "In size, the largest longitudinal d is 3.1 pC/N, along (x, y, z) = (0.58, 0.58, 0.58). The largest voltage coefficient g of a plate with electrodes on its faces, which is d over the free crystal's permittivity, both along its normal, is 29.2 mV m/N, along (x, y, z) = (0.58, 0.58, 0.56). The largest shear coefficient of any cut is 5.5 pC/N in size, with the field along c, and the shear in the plane normal to the field. The crystal isn't polar, so an equal pressure on all sides gives no polarisation.", "The remaining notes are on the crystal's structure and ground state.", "The crystal lies 10 meV per atom above another structure of this formula, one from the Materials Project in space group Pna2_1."]}, "run_times": {"this_property": ["r²SCAN DFPT Γ-point phonons, permittivity and Born charges with their ground state (8 atoms, 200 k-points, 600-point k-mesh for the density and further k-points of its own for the field's response): 42 s on 16 vCPUs (AMD EPYC).", "r²SCAN single point with Berry-phase polarisation, 5 runs (8 atoms, 7×7×7 k-mesh): 10 to 17 s each on 4 vCPUs (AMD EPYC), summing to 69 s.", "Together these used 16 vCPU-minutes."]}}